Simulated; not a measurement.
{"material": "amorphous SiO₂/largely crystalline HfO₂ with an oxide layer of 50% Ba and 50% Ca", "family": "dipole layers between amorphous silica and largely crystalline hafnia", "design": {"dopant": "Ca", "codopant": "Ba", "share": 50}, "added_cations_1e14_per_cm2": {"Ba": 3.63, "Ca": 3.63}, "method": "Learned potentials made this structure. NEP89 quenched the two films, and PET-MAD relaxed them, and then, with every mass set to 25 u, melted the middle of the stack at 5000 K, held it at 3200 K for 4.5 ps, cooled it to 1400 K in 9 ps and then to 100 K, and relaxed it. r²SCAN at 500 eV (PAW, Γ point, dipole correction) then relaxed it for up to 12 steps, towards 0.12 eV/Å. Atoms tagged 0 stayed where the potentials put them, and those tagged 2 moved as one body. The undoped stacks' and crystalline oxides' values were calculated beforehand in the DFT code, with the same PAW files. A threshold shift is the vacuum step of a blank, which is the same stack with a layer of HfO₂, less this stack's.", "check_against_measurements": "This method missed its check: for six elements, differences between mean shifts were 0.32 V off, where 0.25 was allowed and predicting no change gives 0.44. That supports a large change's direction, and not its size. The other quantities are unchecked. No measured shift was compared for Ba. No measured shift was compared for Ca.", "limits": "There is no silicon channel, gate metal or fixed charge, and the layer was put at the interface by hand. The potentials have no explicit long-range electrostatics. PET-MAD's energies favour large dipoles more than r²SCAN's do, so it probably exaggerates differences between layers. The slab's free faces can set its gap. The melt's height is fixed by an assumed volume for each oxide, which the added thickness mostly repeats.", "note": "This is one small glass. Its step scatters from glass to glass by 0.6 to 1.2 V, depending on the layer, so only the mean of many is a prediction. A state's shares are as the DFT code divides it among the atoms, and another division would give other shares.", "zero_of_the_shifts": "The blank only adds HfO₂ to HfO₂, which should shift nothing, yet its vacuum step lies 0.26 ± 0.05 V from that of the stack with no layer, for an unknown cause. So the zero of these shifts is unsure by about that much, and those from the blank were mostly more negative than the measured ones.", "threshold_shift_of_all_cells_V": {"mean": -1.093, "standard_error": 0.077, "cells": 128, "mean_from_the_stack_with_no_layer": -0.828}, "r2SCAN": {"vacuum_step_hafnia_less_silica_eV": -0.344, "slab_gap_eV": 4.222, "highest_filled_state_shares": {"O": 0.95, "Si": 0.0, "Hf": 0.03, "Ca": 0.0, "Ba": 0.01}, "lowest_empty_state_shares": {"O": 0.63, "Si": 0.07, "Hf": 0.1, "Ca": 0.07, "Ba": 0.13}, "threshold_shift_V": -1.244, "largest_force_left_eV_per_angstrom": 0.659, "dopants": {"Ba": {"effective_coordination_number": 4.48, "oxygen_bond_angstrom": 2.614, "share_of_its_oxygens_on_Si": 0.44, "share_of_its_oxygens_on_Hf": 0.56}, "Ca": {"effective_coordination_number": 4.63, "oxygen_bond_angstrom": 2.317, "share_of_its_oxygens_on_Si": 0.32, "share_of_its_oxygens_on_Hf": 0.68}}, "Si_O_Si_bridges": 45, "oxygens_on_one_Si": 6, "O_O_bonds": 0}, "structure_from_the_learned_potentials": {"cell_angstrom": [10.5, 10.5, 29.0], "elements": "O Si O O Si O O O O O O O Si Si O O Si Si O O Si O O O O O O Si Si O Si Si O Si Si Si O Si O O O Si Si O O O O O Si Si O O Si Si O O O O O O Si O O O O Si O O O O Si O O O O Hf O O Hf O O O O O O O Hf O O O O O O Hf O O O O Hf O O O Hf Hf O O Hf Hf O O O O O O O O Hf O Hf O Hf Hf O Hf O Hf O Hf O Hf Hf O Hf O O Hf O Hf Hf O O Hf O Hf O Ca O O Ca Ba O O Ba O Ba Ca Ca O O Ba", "tags": "1110101000100111000001001001111110110001010111110001001000010100101100101222221122111122212121221122121111222111111212221222212121112121222112111111111111111111", "positions_angstrom": [[2.547, 2.862, 9.78], [1.753, 6.507, 10.836], [0.97, 1.447, 11.571], [10.174, 3.996, 5.116], [5.09, 1.51, 11.414], [6.128, 1.006, 5.594], [7.146, 3.913, 10.028], [4.032, 7.667, 8.217], [0.287, 7.834, 7.432], [8.171, 8.088, 7.781], [3.606, 9.322, 12.973], [9.475, 1.37, 5.507], [5.433, 10.312, 6.488], [3.212, 4.279, 9.388], [8.571, 2.772, 11.918], [3.499, 1.397, 11.699], [9.619, 8.668, 8.182], [2.504, 10.096, 6.75], [2.319, 4.42, 5.494], [2.261, 8.677, 5.948], [0.765, 8.012, 5.887], [6.814, 7.011, 9.818], [1.303, 0.606, 6.377], [10.314, 9.224, 5.277], [0.144, 6.551, 10.987], [5.412, 8.695, 6.171], [7.575, 3.194, 5.418], [2.562, 4.888, 13.284], [4.826, 9.308, 11.964], [6.393, 5.512, 11.953], [6.859, 6.995, 11.432], [8.473, 2.954, 10.353], [9.777, 3.791, 9.708], [4.936, 7.294, 6.913], [5.932, 4.259, 11.001], [2.222, 2.361, 11.288], [6.409, 2.52, 7.72], [6.594, 1.3, 8.781], [6.242, 6.45, 7.36], [5.389, 1.508, 9.853], [8.523, 5.543, 8.34], [9.782, 7.931, 11.232], [10.264, 0.127, 6.161], [8.015, 1.532, 9.544], [4.017, 4.856, 13.924], [2.432, 6.247, 12.272], [8.543, 4.937, 15.149], [8.369, 7.388, 11.85], [9.132, 2.937, 5.824], [0.816, 5.0, 5.748], [6.099, 10.469, 7.971], [2.191, 7.976, 10.202], [6.217, 2.586, 6.095], [9.75, 4.507, 8.214], [2.152, 5.439, 9.725], [9.269, 3.171, 7.429], [0.504, 5.069, 7.346], [4.152, 6.164, 6.037], [0.719, 6.55, 5.184], [4.27, 9.347, 10.379], [3.755, 4.588, 6.267], [5.838, 8.049, 12.102], [2.544, 9.824, 8.342], [3.454, 4.271, 7.831], [9.696, 8.669, 9.789], [7.463, 6.754, 8.353], [5.597, 2.962, 11.99], [5.714, 0.204, 12.143], [3.888, 0.28, 6.347], [4.923, 3.544, 5.769], [3.32, 8.685, 9.238], [9.679, 10.195, 7.624], [9.223, 0.624, 20.271], [2.761, 2.466, 21.864], [0.036, 2.458, 22.059], [4.166, 7.707, 22.354], [2.794, 0.709, 23.815], [8.045, 0.71, 23.815], [5.031, 7.786, 18.443], [5.942, 5.09, 16.202], [0.029, 5.954, 22.063], [8.039, 4.208, 23.83], [3.604, 9.481, 18.17], [8.192, 7.889, 15.417], [1.511, 0.926, 19.386], [8.652, 0.467, 15.509], [9.412, 4.205, 22.354], [2.789, 4.206, 23.825], [0.355, 0.703, 23.874], [6.324, 6.388, 18.859], [2.753, 5.952, 21.867], [3.464, 6.413, 17.932], [8.003, 5.952, 21.869], [7.622, 6.175, 16.363], [8.012, 2.468, 21.869], [0.036, 9.452, 22.055], [3.95, 0.637, 20.247], [3.998, 7.578, 20.263], [1.503, 2.457, 23.446], [8.042, 7.705, 23.82], [1.559, 7.805, 19.4], [5.601, 7.712, 23.884], [2.397, 9.71, 19.782], [10.097, 0.707, 16.907], [1.31, 4.876, 14.275], [4.036, 2.304, 18.195], [4.165, 4.209, 22.354], [6.754, 2.46, 23.451], [5.282, 9.457, 22.062], [9.384, 4.232, 20.274], [6.881, 1.18, 19.245], [5.893, 7.926, 16.58], [8.813, 7.722, 20.166], [3.902, 4.323, 20.222], [5.736, 0.276, 16.568], [0.351, 7.706, 23.879], [5.187, 0.606, 18.495], [5.605, 0.709, 23.876], [9.417, 7.703, 22.351], [5.598, 4.208, 23.883], [8.053, 9.554, 19.739], [4.171, 0.71, 22.35], [2.79, 7.705, 23.821], [6.749, 5.958, 23.454], [5.286, 2.461, 22.061], [8.377, 2.498, 19.654], [5.279, 5.96, 22.068], [1.706, 7.814, 17.247], [2.76, 9.456, 21.866], [8.033, 5.732, 19.717], [2.592, 5.971, 19.761], [2.244, 3.641, 12.255], [1.502, 9.453, 23.446], [0.868, 9.622, 17.091], [8.012, 9.456, 21.867], [2.676, 2.579, 19.665], [0.348, 4.204, 23.88], [9.422, 0.705, 22.349], [6.752, 9.457, 23.448], [1.638, 4.239, 19.059], [9.429, 2.33, 17.949], [1.498, 5.952, 23.45], [8.562, 9.658, 17.793], [7.397, 9.552, 16.217], [2.693, 8.028, 15.565], [0.027, 4.347, 17.3], [7.018, 3.94, 19.39], [4.577, 4.603, 10.205], [1.814, 9.902, 11.701], [3.053, 0.007, 15.519], [0.848, 1.689, 15.817], [0.021, 8.821, 12.308], [10.332, 2.754, 13.672], [0.551, 6.436, 16.733], [6.578, 3.424, 14.445], [5.206, 4.371, 18.269], [4.347, 6.567, 15.327], [6.122, 9.284, 19.206], [8.778, 5.699, 17.893], [10.436, 7.013, 14.318]]}, "structure_after_r2SCAN": {"cell_angstrom": [10.5, 10.5, 29.0], "elements": "O Si O O Si O O O O O O O Si Si O O Si Si O O Si O O O O O O Si Si O Si Si O Si Si Si O Si O O O Si Si O O O O O Si Si O O Si Si O O O O O O Si O O O O Si O O O O Si O O O O Hf O O Hf O O O O O O O Hf O O O O O O Hf O O O O Hf O O O Hf Hf O O Hf Hf O O O O O O O O Hf O Hf O Hf Hf O Hf O Hf O Hf O Hf Hf O Hf O O Hf O Hf Hf O O Hf O Hf O Ca O O Ca Ba O O Ba O Ba Ca Ca O O Ba", "tags": "1110101000100111000001001001111110110001010111110001001000010100101100101222221122111122212121221122121111222111111212221222212121112121222112111111111111111111", "positions_angstrom": [[2.564, 2.99, 10.099], [1.751, 6.58, 10.714], [1.167, 1.578, 12.101], [10.174, 3.996, 5.116], [5.222, 1.504, 11.512], [6.128, 1.006, 5.594], [7.246, 3.858, 10.031], [4.032, 7.667, 8.217], [0.287, 7.834, 7.432], [8.171, 8.088, 7.781], [3.795, 9.095, 13.051], [9.475, 1.37, 5.507], [5.433, 10.312, 6.488], [3.282, 4.288, 9.425], [8.695, 2.575, 11.806], [3.643, 1.435, 11.879], [9.619, 8.668, 8.182], [2.504, 10.096, 6.75], [2.319, 4.42, 5.494], [2.261, 8.677, 5.948], [0.765, 8.012, 5.887], [6.831, 6.984, 9.817], [1.303, 0.606, 6.377], [10.314, 9.224, 5.277], [0.141, 6.532, 10.729], [5.412, 8.695, 6.171], [7.575, 3.194, 5.418], [2.301, 5.235, 13.373], [4.941, 9.243, 11.96], [6.456, 5.468, 11.949], [6.94, 6.941, 11.419], [8.563, 2.865, 10.281], [9.842, 3.765, 9.677], [4.936, 7.294, 6.913], [6.038, 4.187, 11.003], [2.384, 2.499, 11.658], [6.409, 2.52, 7.72], [6.594, 1.3, 8.781], [6.242, 6.45, 7.36], [5.46, 1.517, 9.927], [8.523, 5.543, 8.34], [9.835, 7.888, 11.158], [10.264, 0.127, 6.161], [8.064, 1.484, 9.44], [3.548, 5.598, 14.305], [2.375, 6.369, 12.163], [7.776, 6.122, 15.139], [8.451, 7.312, 11.825], [9.132, 2.937, 5.824], [0.816, 5.0, 5.748], [6.099, 10.469, 7.971], [2.174, 8.076, 10.186], [6.217, 2.586, 6.095], [9.75, 4.507, 8.214], [2.312, 5.542, 9.653], [9.269, 3.171, 7.429], [0.504, 5.069, 7.346], [4.152, 6.164, 6.037], [0.719, 6.55, 5.184], [4.321, 9.324, 10.404], [3.755, 4.588, 6.267], [5.96, 8.004, 12.093], [2.544, 9.824, 8.342], [3.454, 4.271, 7.831], [9.652, 8.717, 9.784], [7.463, 6.754, 8.353], [5.73, 2.962, 12.076], [5.811, 0.136, 12.148], [3.888, 0.28, 6.347], [4.923, 3.544, 5.769], [3.341, 8.714, 9.246], [9.679, 10.195, 7.624], [8.79, 1.663, 20.327], [2.26, 3.518, 21.93], [-0.466, 3.509, 22.125], [3.664, 8.759, 22.42], [2.292, 1.76, 23.881], [7.544, 1.761, 23.882], [4.545, 8.832, 18.461], [5.305, 6.324, 16.28], [-0.472, 7.006, 22.129], [7.538, 5.26, 23.896], [3.204, 10.556, 18.256], [7.821, 9.002, 15.523], [0.972, 2.098, 19.366], [8.467, 1.497, 15.741], [8.911, 5.256, 22.421], [2.288, 5.258, 23.891], [-0.147, 1.754, 23.94], [5.79, 7.419, 18.926], [2.251, 7.003, 21.933], [2.958, 7.485, 17.99], [7.501, 7.004, 21.935], [7.006, 7.361, 16.447], [7.51, 3.52, 21.935], [-0.466, 10.504, 22.122], [3.378, 1.703, 20.295], [3.57, 8.59, 20.313], [1.001, 3.508, 23.513], [7.54, 8.757, 23.886], [1.088, 8.735, 19.517], [5.099, 8.764, 23.95], [1.776, 10.786, 19.686], [9.795, 1.684, 17.354], [0.845, 5.223, 13.989], [3.61, 3.33, 18.249], [3.664, 5.26, 22.42], [6.252, 3.512, 23.517], [4.78, 10.508, 22.129], [8.88, 5.311, 20.293], [6.393, 2.15, 19.55], [5.46, 9.045, 16.606], [8.315, 8.756, 20.252], [3.481, 5.35, 20.299], [5.422, 1.424, 16.731], [-0.151, 8.757, 23.945], [4.758, 1.641, 18.649], [5.104, 1.76, 23.943], [8.916, 8.755, 22.418], [5.097, 5.26, 23.949], [7.56, 10.602, 19.854], [3.67, 1.762, 22.417], [2.288, 8.757, 23.888], [6.248, 7.009, 23.521], [4.785, 3.513, 22.128], [7.855, 3.544, 19.767], [4.777, 7.012, 22.134], [1.299, 8.693, 17.328], [2.258, 10.507, 21.932], [7.49, 6.808, 19.781], [2.157, 7.033, 19.882], [2.588, 3.754, 12.653], [1.0, 10.504, 23.513], [0.587, 10.576, 17.807], [7.51, 10.507, 21.933], [2.268, 3.623, 19.753], [-0.154, 5.256, 23.947], [8.921, 1.756, 22.415], [6.25, 10.509, 23.515], [1.206, 5.288, 19.226], [8.954, 3.374, 18.084], [0.996, 7.004, 23.517], [8.195, 10.691, 17.944], [7.092, 10.673, 16.325], [2.143, 9.168, 15.61], [-0.548, 5.444, 17.854], [6.536, 4.963, 19.336], [4.702, 4.547, 10.176], [1.906, 9.935, 12.028], [2.7, 1.149, 15.852], [0.602, 2.388, 16.124], [0.097, 8.739, 12.25], [10.011, 2.943, 13.825], [0.176, 7.287, 16.798], [5.855, 4.528, 14.673], [4.665, 5.449, 18.277], [3.887, 7.837, 14.99], [5.672, 10.289, 19.25], [8.228, 6.896, 17.945], [9.902, 7.41, 14.423]]}, "run_times": ["melt and quench of 2 cells with the learned potential PET-MAD, 64 runs (160 atoms): 1,966 to 6,242 s each on 4 vCPUs (AMD EPYC, Intel Xeon).", "r²SCAN relaxation, 128 runs (160 atoms): 118 to 1,112 s each on 16 vCPUs (AMD EPYC, Intel Xeon).", "HSE06 single point, 4 runs (160 atoms): 519 to 1,405 s each on 16 vCPUs (AMD EPYC, Intel Xeon)."]}